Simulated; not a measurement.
{"formula": "Sr2Sn2Bi", "space_group": "P4/mbm", "property": "orbital make-up of the electronic states", "method": {"name": "r²SCAN+rVV10, with Löwdin's projections of the states", "program": "our DFT code", "known_error": "In our tests on 61 crystals, our DFT code and VASP agreed within 0.05 eV on a centre and 1 point on a share nine times in ten, but another choice of orbitals often changes a share by 10 to 60% of itself, and typically moves a centre by 0.1 eV, or by 0.3 for an early metal's d and 0.7 for a metal's p."}, "notes": ["Our DFT code projects the states on free atoms' orbitals, made orthogonal by Löwdin's method, and our own script averages over energy, so counts and shares are approximate.", "A shell's centre is the mean energy of the middle 80% of its filled states, over all its element's atoms, and its marks are the means around their 10% and 90% points. Its count includes its share of the bonds, so a formally empty shell has one too.", "Energies are from the Fermi level, and states are counted down to −17 eV. A shell may have gaps between its marks, so its centre is a mean and needn't be a level. Weight in a distant band can pull a mark far out, and the centre too.", "Densities of states are of both spins, and are converged to about 5%, except beside narrow peaks and in dips. Those at the Fermi level are averaged over about 0.1 eV, so beside a steep edge they take in its tail.", "The rest of the states lies in shells that aren't named, such as most elements' outer s, or in no orbital, as between the atoms. Most metals' empty p shells aren't projected on, so their neighbours' counts and shares take in part of that weight.", "The empty d shell of Sr is projected on for the shares, and not for the counts.", "The d shell of Sr is wide enough to take in part of the neighbours' states, so its weight at the Fermi level can be too high.", "These states are calculated without spin–orbit coupling, which would split Bi 6p and Sn 5p."], "structure": {"cell": {"a": 8.265, "c": 4.84}, "sites": [["Sr", "4g", 0.1765, 0.6765, 0], ["Sn", "4h", 0.3777, 0.8777, 0.5], ["Bi", "2b", 0, 0, 0.5]], "relaxed_in": "r²SCAN+rVV10", "starting_structure": "a calculated one from the Alexandria database"}, "values": {"filled_shells": {"Sn 5s": {"electrons_per_atom": 1.6, "centre_eV": -7.09, "lower_mark_eV": -8.6, "upper_mark_eV": -3.7}, "Sn 5p": {"electrons_per_atom": 3.4, "centre_eV": -1.89, "lower_mark_eV": -5.0, "upper_mark_eV": -0.5}, "Bi 6s": {"electrons_per_atom": 1.9, "centre_eV": -10.84, "lower_mark_eV": -11.3, "upper_mark_eV": -5.5}, "Bi 6p": {"electrons_per_atom": 3.6, "centre_eV": -2.41, "lower_mark_eV": -5.2, "upper_mark_eV": -0.9}}, "states_at_the_fermi_level_per_eV_per_atom": 0.26, "mean_states_per_eV_per_atom_in_ranges_from_the_fermi_level": {"−1.5 to 0 eV": 0.6, "−0.3 to 0 eV": 0.33, "0 to 0.3 eV": 0.26, "0 to 1.5 eV": 0.4}, "shares_at_the_fermi_level_percent": {"Sn 5p": 46, "Sr 4d": 28, "Bi 6p": 16, "Sn 5s": 3, "Bi 6s": 3, "the rest": 3}, "states_at_the_fermi_level_per_eV_per_atom_of_its_element": {"Sr 4d": 0.19, "Sn 5s": 0.022, "Sn 5p": 0.3, "Bi 6s": 0.043, "Bi 6p": 0.2}}, "ground_state": {"method": "r²SCAN+rVV10", "program": "our DFT code", "energy_above_hull_meV_per_atom": 57, "magnetic_order": "none"}, "notes_on_the_results": {"notes": ["Within 1.5 eV of the Fermi level the density of states, per eV and atom and averaged over about 0.1 eV, is highest (0.88) at −0.85 eV. Within 1.5 eV of the Fermi level it is lowest (0.25) at +0.10 eV."]}, "run_times": {"this_property": ["Our DFT code, r²SCAN+rVV10 single point with density of states, 2 runs (10 atoms, 200 k-points, 896-point k-mesh for the density of states): 16 to 28 s each on 16 vCPUs (AMD EPYC).", "Of these, the runs added for the analysis of the shells (methods run: r²SCAN+rVV10) used 4.3 vCPU-minutes.", "Of these, the runs added for the analysis of the Fermi level (methods run: r²SCAN+rVV10) used 7.5 vCPU-minutes.", "A calculation may also rest on runs that weren't added for it."]}}